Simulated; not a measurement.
{"formula": "ZnMn2S4", "space_group": "Fd-3m", "property": "electric field gradients and quadrupole couplings", "method": {"name": "r²SCAN", "program": "dft", "known_error": "In our tests on 74 crystals, none a known magnet or with a U, 83 quadrupole couplings lay typically 10% from the measured ones, but small ones can be far off, and in four salts with nearly degenerate d orbitals Fe's Mössbauer splittings were mostly 1.6 to 3 times too large."}, "notes": ["The gradients are for atoms at rest. Vzz is the tensor's principal value of largest size. A coupling is the size of eQVzz/h, for the isotope's tabulated quadrupole moment Q (Stone, IAEA, INDC(NDS)-0833, 2021).", "The gradients are those of the magnetic state, whose order, uneven filling of the orbitals or slight distortion can give a site a gradient or an asymmetry that the structure's symmetry forbids. Where it makes a site's atoms differ, the largest is given. An NQR line leaves out the hyperfine field of that order, which would split it.", "The remaining notes are on the crystal's structure and ground state.", "Without a U, r²SCAN can turn an insulating sulfide or selenide with moments into a metal, as r²SCAN did GaV₄S₈ in our tests, though most such metals had no gap in HSE06 either.", "r²SCAN can give a metal moments that are too large, or that the real one lacks, and can choose the wrong order."], "caution": "Some of these results are doubtful; see the notes after them.", "structure": {"origin_choice": 2, "cell": {"a": 10.112}, "sites": [["Zn", "8a", 0.125, 0.125, 0.125], ["Mn", "16d", 0.5, 0.5, 0.5], ["S", "32e", 0.2579, 0.2579, 0.2579]], "relaxed_in": "r²SCAN", "starting_structure": "a calculated one from the Materials Project"}, "values": {"sites": {"Zn": {"Vzz_1e21_V_per_m2": 0.0}, "Mn": {"Vzz_1e21_V_per_m2": 0.14, "asymmetry": 0.0, "Vzz_axis": "along ⟨111⟩", "isotope": "55Mn", "quadrupole_coupling_size_MHz": 1.11, "highest_NQR_line_MHz": 0.333}, "S": {"Vzz_1e21_V_per_m2": 1.73, "asymmetry": 0.0, "isotope": "33S", "quadrupole_coupling_size_MHz": 2.9, "highest_NQR_line_MHz": 1.45}}}, "ground_state": {"method": "r²SCAN", "program": "dft", "energy_above_hull_meV_per_atom": 39, "magnetic_order": "ferromagnetic"}, "notes_on_the_results": {"notes": ["At Mn, a coarser mesh of k-points changes the gradient by 15%.", "By Löwdin's projections, Mn's d orbitals hold 5.31 electrons, and dxy + dx²−y² − (dxz + dyz)/2 − dz² is +0.01, with z along the axis of Vzz. These counts move charge from anions to cations, so they compare only between sites with like neighbours, and to about 0.03 electron. A positive imbalance makes Vzz more positive, but uneven p orbitals, which aren't counted, often outweigh it.", "At S, a coarser mesh of k-points may change the gradient by up to a quarter, or by 0.04 × 10²¹ V/m² where it is small.", "The remaining notes are on the crystal's structure and ground state.", "The Mn ions lie on a symmetry axis and, by a rough count from the net moment, may have their d level partly filled, and no run started from a Jahn–Teller distortion that alternates from ion to ion. So r²SCAN could have missed a gap that needs such a distortion, or an order of the orbitals or charges."]}, "run_times": {"this_property": ["r²SCAN single point with electric field gradients (14 atoms, 9×9×9 k-mesh, spin-polarised): 20 s on 16 vCPUs (Intel Xeon).", "r²SCAN single point with electric field gradients (14 atoms, 7×7×7 k-mesh, spin-polarised): 19 s on 4 vCPUs (AMD EPYC).", "r²SCAN single point (14 atoms, 7×7×7 k-mesh, spin-polarised): 21 s on 4 vCPUs (AMD EPYC).", "Together these used 8.0 vCPU-minutes."]}}